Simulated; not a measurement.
{"formula": "PbICl", "space_group": "Pnma", "property": "core-level shift in X-ray photoemission", "of": {"line": "Pb 4f", "reference": "lead, in space group 225"}, "method": {"name": "r²SCAN without spin–orbit coupling, with a core electron taken out of one atom in a supercell of 48 atoms, and the valence electrons relaxed (ΔSCF). Our own script subtracts the reference crystal's result", "program": "VASP 6.6.1, with our DFT code and pydefect 0.10.1 for a charged supercell's images", "known_error": "Our only tests on halides were five lines of Cl, Br and I, whose shifts lay from 0.3 eV below rough measured ones to 1.7 above them, and in oxides with a gap most shifts were about 1 eV too high."}, "notes": ["The hole leaves the supercell charged. The screening part includes a correction of +0.28 eV for its periodic images, with the electrons' permittivity of 6.3 to 7.0 that our DFT code gives in r²SCAN.", "Counted from the valence band's top, as the known error's measurements of such crystals are too, a shift tells as much of that top as of the atom's charge. Counted from the Fermi level, as most spectra are, the line would lie higher by up to that top's real distance from the conduction band. The top is r²SCAN's, whose error differs between kinds of state, so a small shift between two crystals with unlike tops may be the functional's.", "If the valence band's top is mainly of the p states of I, spin–orbit coupling would raise it, and the shift with it, by tenths of an eV.", "A positive shift is a higher binding energy than the reference's. The initial-state part is from the level's depth in the ground state, and the screening part is positive where the hole is screened less well than in the reference. Satellites, vibrations and surfaces are left out.", "The level's depth is from the crystal's own cell, and the screening part from two runs of the supercell with the same settings, with the hole and without. There the hole's atom is a species of its own, and the others may have softer PAW files.", "The reference was calculated at its measured structure.", "The remaining notes are on the crystal's structure and ground state.", "Without spin–orbit coupling, the gap in r²SCAN+rVV10 of a halide of Tl or Pb is typically about 10% too narrow.", "With spin–orbit coupling a gap in r²SCAN+rVV10 is usually too narrow, so it needn't be nearer the real one than the gap without."], "caution": "The crystal's structure or ground state is in some doubt; see the notes after the results.", "values": {"binding_energy_from_the_valence_band_top_eV": 137.01, "binding_energy_shift_eV": 0.11, "initial_state_part_eV": -1.09, "screening_part_eV": 1.2, "counted_from": "the valence band's top", "reference_counted_from": "the Fermi level"}, "structure": {"cell": {"a": 8.177, "b": 4.59, "c": 9.634}, "sites": [["Pb", "4c", 0.2069, 0.25, 0.1237], ["I", "4c", 0.4689, 0.25, 0.8304], ["Cl", "4c", 0.3598, 0.25, 0.4405]], "relaxed_in": "r²SCAN+rVV10", "starting_structure": "a calculated one from the Materials Project"}, "ground_state": {"method": "r²SCAN+rVV10", "program": "our DFT code", "energy_above_hull_meV_per_atom": 0, "magnetic_order": "none"}, "notes_on_the_results": {"notes": ["The remaining notes are on the crystal's structure and ground state.", "Learned potentials relaxed some other structures of this formula and put them higher, and DFT didn't calculate them, so one may still be lower."]}, "run_times": {"this_property": ["Our DFT code, r²SCAN DFPT permittivity and Born charges with their ground state (12 atoms, 45 k-points, further k-points of its own for the field's response): 21 s on 16 vCPUs (AMD EPYC).", "pydefect, image-charge correction: 2 s on 4 vCPUs (AMD EPYC).", "Its runs, timed or not, include those on its reference."]}}